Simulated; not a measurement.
{"material": "amorphous SiO₂/largely crystalline HfO₂ with an oxide layer of 75% Al and 25% Sn", "family": "dipole layers between amorphous silica and largely crystalline hafnia", "design": {"dopant": "Sn", "codopant": "Al", "share": 75}, "added_cations_1e14_per_cm2": {"Al": 5.44, "Sn": 1.81}, "method": "Learned potentials made this structure. NEP89 quenched the two films, and PET-MAD relaxed them, and then, with every mass set to 25 u, melted the middle of the stack at 5000 K, held it at 3200 K for 4.5 ps, cooled it to 1400 K in 9 ps and then to 100 K, and relaxed it. r²SCAN at 500 eV (PAW, Γ point, dipole correction) then relaxed it for up to 12 steps, towards 0.12 eV/Å. Atoms tagged 0 stayed where the potentials put them, and those tagged 2 moved as one body. The undoped stacks' and crystalline oxides' values were calculated beforehand in the DFT code, with the same PAW files. A threshold shift is the vacuum step of a blank, which is the same stack with a layer of HfO₂, less this stack's.", "check_against_measurements": "This method missed its check: for six elements, differences between mean shifts were 0.32 V off, where 0.25 was allowed and predicting no change gives 0.44. That supports a large change's direction, and not its size. The other quantities are unchecked. Measured with Al alone, in other stacks: +40 mV for each 10¹⁴/cm² (Suarez-Segovia et al., IEEE Electron Device Letters), and +0.12 V for 0.56 nm of its oxide (Zheng et al., IEEE Transactions on Electron Devices, 2022). No measured shift was compared for Sn.", "limits": "There is no silicon channel, gate metal or fixed charge, and the layer was put at the interface by hand. The potentials have no explicit long-range electrostatics. PET-MAD's energies favour large dipoles more than r²SCAN's do, so it probably exaggerates differences between layers. The slab's free faces can set its gap. The melt's height is fixed by an assumed volume for each oxide, which the added thickness mostly repeats.", "note": "This is one small glass. Its step scatters from glass to glass by 0.6 to 1.2 V, depending on the layer, so only the mean of many is a prediction. A state's shares are as the DFT code divides it among the atoms, and another division would give other shares.", "zero_of_the_shifts": "The blank only adds HfO₂ to HfO₂, which should shift nothing, yet its vacuum step lies 0.26 ± 0.05 V from that of the stack with no layer, for an unknown cause. So the zero of these shifts is unsure by about that much, and those from the blank were mostly more negative than the measured ones. This layer's mean shift is negative from the blank and positive from the stack with no layer, so the calculation doesn't show which way it moves a threshold.", "threshold_shift_of_all_cells_V": {"mean": -0.05, "standard_error": 0.076, "cells": 117, "mean_from_the_stack_with_no_layer": 0.253}, "r2SCAN": {"vacuum_step_hafnia_less_silica_eV": -2.638, "slab_gap_eV": 3.159, "highest_filled_state_shares": {"O": 0.95, "Si": 0.01, "Hf": 0.0, "Al": 0.02, "Sn": 0.01}, "lowest_empty_state_shares": {"O": 0.56, "Si": 0.01, "Hf": 0.07, "Al": 0.05, "Sn": 0.31}, "threshold_shift_V": 0.814, "largest_force_left_eV_per_angstrom": 0.086, "dopants": {"Al": {"effective_coordination_number": 4.31, "oxygen_bond_angstrom": 1.803, "share_of_its_oxygens_on_Si": 0.27, "share_of_its_oxygens_on_Hf": 0.59}, "Sn": {"effective_coordination_number": 4.84, "oxygen_bond_angstrom": 2.026, "share_of_its_oxygens_on_Si": 0.2, "share_of_its_oxygens_on_Hf": 0.7}}, "Si_O_Si_bridges": 44, "oxygens_on_one_Si": 8, "O_O_bonds": 0}, "structure_from_the_learned_potentials": {"cell_angstrom": [10.5, 10.5, 29.0], "elements": "O Si O O O O O O Si Si O O O Si O O O Si O O Si O O O Si Si O Si Si Si Si O O O O O O Si Si O Si O Si O O O O O Si Si O O O Si O O O Si O O Si O Si O O Si Si O O O O O Hf O O O Hf O O O O O O O O O Hf O Hf O O O O O O O Hf O O O O O Hf O Hf O O O Hf O Hf Hf Hf O O O Hf O Hf Hf O O O Hf Hf O Hf O Hf O O Hf O O O Hf O Hf Hf Hf O Hf O O O O Al O O O O Al Al O O O O O Al Sn O Al Sn O Al", "tags": "110000110001111101010001101100011000100010010101110001001001010101101000212111222211222212122122111221111212222212121111211221222122111112122111111111111111111111111", "positions_angstrom": [[1.333, 3.802, 12.843], [0.861, 1.068, 9.56], [7.84, 9.416, 5.896], [8.157, 5.403, 7.685], [1.144, 0.239, 6.142], [3.814, 4.537, 5.883], [6.176, 8.991, 10.895], [6.405, 0.835, 10.0], [5.002, 1.686, 6.418], [2.759, 5.348, 6.846], [5.724, 2.92, 5.672], [6.353, 8.749, 16.289], [4.048, 9.729, 9.64], [6.453, 9.93, 15.111], [9.208, 4.441, 12.965], [5.283, 7.153, 12.519], [7.448, 3.324, 9.193], [9.032, 5.408, 11.687], [1.737, 1.59, 8.264], [3.868, 9.393, 12.136], [8.158, 5.497, 6.057], [0.932, 2.723, 5.944], [3.029, 6.828, 6.264], [9.23, 4.879, 10.136], [0.387, 7.971, 11.51], [9.995, 9.21, 8.948], [9.87, 8.56, 10.38], [1.612, 2.471, 12.04], [6.322, 9.556, 6.462], [4.019, 7.942, 6.88], [8.679, 4.283, 8.735], [5.374, 5.854, 10.18], [10.23, 6.529, 11.838], [1.177, 5.092, 6.744], [6.14, 9.698, 8.079], [0.122, 8.522, 5.899], [1.47, 1.177, 13.124], [4.744, 5.787, 8.742], [5.435, 4.437, 6.126], [9.903, 0.354, 8.997], [5.837, 5.846, 11.735], [5.652, 0.36, 5.801], [0.051, 3.935, 6.522], [5.041, 4.59, 12.389], [9.838, 3.474, 7.917], [5.251, 3.078, 10.355], [8.956, 8.503, 7.935], [1.768, 0.023, 10.46], [2.902, 9.394, 10.784], [6.194, 2.298, 9.333], [4.578, 7.365, 8.316], [5.369, 8.294, 6.048], [9.338, 4.465, 5.568], [5.377, 8.758, 12.31], [8.583, 6.984, 5.657], [2.973, 9.179, 6.789], [0.643, 2.202, 10.716], [1.333, 9.26, 6.746], [5.412, 1.902, 7.963], [3.125, 2.632, 11.523], [9.041, 8.372, 6.314], [6.172, 9.3, 13.64], [1.845, 1.586, 6.645], [0.315, 8.938, 12.772], [5.596, 4.886, 7.689], [4.642, 3.088, 11.846], [5.688, 9.915, 9.631], [3.397, 1.702, 6.235], [1.957, 8.036, 10.937], [3.217, 5.222, 8.428], [0.969, 8.95, 8.303], [6.674, 5.241, 5.428], [6.414, 7.782, 23.146], [4.003, 9.518, 19.959], [10.37, 6.044, 23.519], [8.99, 5.932, 19.862], [7.974, 9.61, 17.892], [9.25, 2.588, 19.813], [2.312, 9.54, 23.566], [5.117, 9.531, 23.516], [2.631, 4.284, 21.742], [10.412, 4.295, 21.556], [7.967, 10.318, 15.671], [4.142, 8.091, 17.709], [2.313, 6.034, 23.56], [7.887, 0.785, 21.755], [6.413, 0.783, 23.142], [7.559, 9.536, 23.572], [0.048, 4.496, 19.508], [10.418, 0.786, 21.559], [6.467, 2.449, 19.756], [10.363, 2.547, 23.51], [2.637, 0.785, 21.751], [6.513, 9.311, 19.306], [5.168, 7.776, 21.557], [7.89, 7.789, 21.761], [2.664, 9.513, 17.6], [1.134, 6.101, 19.386], [5.545, 0.705, 15.342], [5.16, 4.281, 21.55], [2.307, 2.539, 23.561], [9.268, 0.778, 17.855], [5.336, 0.635, 19.433], [0.104, 2.784, 15.104], [2.821, 2.548, 18.234], [10.42, 7.801, 21.566], [2.194, 4.247, 17.112], [7.884, 4.291, 21.749], [3.751, 6.034, 22.033], [7.554, 2.536, 23.561], [9.002, 6.039, 22.045], [1.163, 4.288, 23.139], [1.041, 5.868, 16.796], [5.166, 0.778, 21.554], [1.234, 2.741, 19.472], [5.116, 6.027, 23.511], [5.084, 7.814, 19.508], [0.082, 0.098, 15.089], [0.084, 7.904, 19.254], [1.707, 1.246, 15.341], [5.112, 2.534, 23.508], [6.41, 6.663, 18.435], [6.717, 0.791, 17.918], [1.169, 7.789, 23.149], [1.164, 0.788, 23.144], [4.294, 5.946, 19.924], [3.753, 9.535, 22.038], [7.559, 6.032, 23.57], [8.997, 2.54, 22.036], [9.269, 9.607, 19.777], [10.369, 9.547, 23.53], [3.747, 2.535, 22.031], [3.973, 2.624, 19.934], [8.948, 7.753, 17.929], [5.563, 3.723, 15.394], [7.896, 2.339, 18.315], [1.241, 7.837, 17.441], [6.409, 4.284, 23.138], [0.162, 0.846, 19.314], [9.006, 9.54, 22.05], [2.638, 7.787, 21.754], [5.423, 4.222, 19.453], [9.822, 5.082, 17.622], [1.27, 9.636, 19.23], [7.456, 5.891, 11.767], [9.045, 0.974, 13.146], [0.125, 4.244, 13.982], [3.347, 2.594, 15.422], [0.57, 5.616, 14.998], [1.436, 1.166, 17.472], [3.996, 5.955, 15.899], [4.979, 2.175, 14.688], [8.175, 6.05, 18.082], [7.282, 5.934, 16.174], [7.202, 4.297, 18.107], [8.035, 2.776, 16.218], [2.696, 10.073, 15.759], [5.177, 2.108, 12.992], [0.027, 0.028, 13.265], [9.038, 1.466, 15.037], [4.519, 3.757, 17.766], [7.017, 4.208, 16.194], [5.524, 6.972, 16.536], [3.873, 0.756, 18.075], [3.9, 4.215, 16.13]]}, "structure_after_r2SCAN": {"cell_angstrom": [10.5, 10.5, 29.0], "elements": "O Si O O O O O O Si Si O O O Si O O O Si O O Si O O O Si Si O Si Si Si Si O O O O O O Si Si O Si O Si O O O O O Si Si O O O Si O O O Si O O Si O Si O O Si Si O O O O O Hf O O O Hf O O O O O O O O O Hf O Hf O O O O O O O Hf O O O O O Hf O Hf O O O Hf O Hf Hf Hf O O O Hf O Hf Hf O O O Hf Hf O Hf O Hf O O Hf O O O Hf O Hf Hf Hf O Hf O O O O Al O O O O Al Al O O O O O Al Sn O Al Sn O Al", "tags": "110000110001111101010001101100011000100010010101110001001001010101101000212111222211222212122122111221111212222212121111211221222122111112122111111111111111111111111", "positions_angstrom": [[1.224, 3.929, 12.721], [0.822, 1.102, 9.521], [7.84, 9.416, 5.896], [8.157, 5.403, 7.685], [1.144, 0.239, 6.142], [3.814, 4.537, 5.883], [6.086, 8.983, 10.828], [6.329, 0.861, 10.025], [5.002, 1.686, 6.418], [2.759, 5.348, 6.846], [5.724, 2.92, 5.672], [6.202, 8.966, 16.134], [3.974, 9.778, 9.589], [6.27, 10.136, 14.946], [9.056, 4.47, 12.92], [5.216, 7.216, 12.532], [7.448, 3.324, 9.193], [8.945, 5.471, 11.657], [1.737, 1.59, 8.264], [3.776, 9.435, 12.083], [8.158, 5.497, 6.057], [0.932, 2.723, 5.944], [3.029, 6.828, 6.264], [9.188, 4.928, 10.13], [0.336, 7.997, 11.504], [9.995, 9.21, 8.948], [9.816, 8.552, 10.368], [1.513, 2.604, 11.908], [6.322, 9.556, 6.462], [4.019, 7.942, 6.88], [8.679, 4.283, 8.735], [5.362, 5.901, 10.177], [10.163, 6.564, 11.867], [1.177, 5.092, 6.744], [6.14, 9.698, 8.079], [0.122, 8.522, 5.899], [1.338, 1.303, 12.977], [4.744, 5.787, 8.742], [5.435, 4.437, 6.126], [9.903, 0.354, 8.997], [5.774, 5.918, 11.727], [5.652, 0.36, 5.801], [0.051, 3.935, 6.522], [4.95, 4.663, 12.346], [9.838, 3.474, 7.917], [5.212, 3.154, 10.286], [8.956, 8.503, 7.935], [1.7, 0.077, 10.468], [2.827, 9.429, 10.727], [6.178, 2.321, 9.324], [4.578, 7.365, 8.316], [5.369, 8.294, 6.048], [9.338, 4.465, 5.568], [5.28, 8.809, 12.231], [8.583, 6.984, 5.657], [2.973, 9.179, 6.789], [0.561, 2.29, 10.605], [1.333, 9.26, 6.746], [5.412, 1.902, 7.963], [3.026, 2.782, 11.404], [9.041, 8.372, 6.314], [6.058, 9.449, 13.512], [1.845, 1.586, 6.645], [0.246, 9.023, 12.724], [5.596, 4.886, 7.689], [4.552, 3.183, 11.743], [5.623, 9.951, 9.591], [3.397, 1.702, 6.235], [1.892, 8.068, 10.904], [3.217, 5.222, 8.428], [0.969, 8.95, 8.303], [6.674, 5.241, 5.428], [6.103, 8.056, 22.819], [3.685, 9.765, 19.6], [10.059, 6.318, 23.193], [8.694, 6.174, 19.554], [7.734, 9.854, 17.654], [8.974, 2.858, 19.505], [2.001, 9.814, 23.24], [4.806, 9.805, 23.189], [2.32, 4.558, 21.416], [10.1, 4.569, 21.229], [7.775, 10.566, 15.447], [3.906, 8.317, 17.387], [2.002, 6.308, 23.234], [7.575, 1.059, 21.428], [6.101, 1.057, 22.816], [7.247, 9.81, 23.246], [-0.224, 4.753, 19.192], [10.106, 1.06, 21.232], [6.193, 2.74, 19.432], [10.052, 2.821, 23.183], [2.325, 1.059, 21.425], [6.232, 9.559, 19.044], [4.856, 8.05, 21.231], [7.578, 8.063, 21.435], [2.432, 9.756, 17.43], [0.854, 6.365, 19.117], [5.293, 0.846, 15.21], [4.849, 4.555, 21.223], [1.995, 2.813, 23.235], [9.032, 1.051, 17.554], [5.084, 0.912, 19.126], [-0.036, 2.943, 14.973], [2.581, 2.827, 17.926], [10.108, 8.075, 21.24], [1.979, 4.55, 16.84], [7.572, 4.565, 21.423], [3.44, 6.308, 21.706], [7.243, 2.81, 23.234], [8.69, 6.313, 21.719], [0.852, 4.562, 22.813], [0.833, 6.161, 16.538], [4.855, 1.052, 21.228], [0.962, 3.027, 19.143], [4.805, 6.301, 23.185], [4.818, 8.068, 19.189], [-0.11, 0.27, 14.907], [-0.183, 8.173, 18.981], [1.542, 1.376, 15.122], [4.8, 2.808, 23.182], [6.14, 6.842, 18.169], [6.486, 1.029, 17.657], [0.858, 8.063, 22.823], [0.852, 1.062, 22.817], [3.99, 6.218, 19.612], [3.441, 9.809, 21.711], [7.248, 6.306, 23.244], [8.685, 2.814, 21.709], [8.968, 9.878, 19.476], [10.057, 9.821, 23.204], [3.436, 2.809, 21.705], [3.692, 2.915, 19.622], [8.691, 7.997, 17.654], [5.349, 3.929, 15.158], [7.64, 2.593, 18.0], [1.007, 8.123, 17.213], [6.098, 4.558, 22.811], [-0.086, 1.134, 19.007], [8.694, 9.814, 21.723], [2.326, 8.061, 21.428], [5.187, 4.535, 19.132], [9.586, 5.354, 17.311], [0.978, 9.896, 19.026], [7.388, 5.982, 11.77], [8.932, 1.112, 12.913], [0.021, 4.377, 13.854], [3.141, 2.779, 15.277], [0.427, 5.827, 14.752], [1.22, 1.355, 17.254], [3.799, 6.198, 15.58], [4.784, 2.334, 14.56], [7.936, 6.294, 17.773], [7.069, 6.197, 15.87], [6.985, 4.545, 17.767], [7.822, 3.006, 15.893], [2.503, 10.223, 15.564], [5.031, 2.169, 12.881], [-0.115, 0.134, 13.087], [8.882, 1.668, 14.788], [4.288, 4.042, 17.482], [6.838, 4.461, 15.86], [5.309, 7.207, 16.24], [3.66, 1.05, 17.772], [3.682, 4.469, 15.841]]}, "run_times": ["melt and quench of 2 cells with the learned potential PET-MAD, 64 runs (165 atoms): 2,051 to 6,573 s each on 4 vCPUs (AMD EPYC, Intel Xeon).", "r²SCAN relaxation, 127 runs (165 atoms): 98 to 1,062 s each on 16 vCPUs (AMD EPYC, Intel Xeon).", "HSE06 single point, 3 runs (165 atoms): 389 to 684 s each on 16 vCPUs (AMD EPYC)."]}